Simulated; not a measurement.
{"formula": "Sr2InTaO6", "space_group": "C2/m", "property": "point defect", "of": {"defect": "Mg on In's site"}, "method": {"name": "r²SCAN supercell at one k-point, searched from several starting structures in PBEsol, relaxed in VASP, given its energies by single points in our DFT code, corrected for its size, and set against HSE06's band edges", "program": "VASP 6.6.1 for the supercells' structures, with our DFT code for their energies, our DFT code for the band edges and the permittivity, and pydefect 0.10.1 for the correction", "known_error": "Twenty-four acceptors' levels were 0.26 eV from measured ones on average, and mostly too deep, and localised holes were up to 0.8 eV too deep; formation energies were 0.5 eV off for Schottky and Frenkel pairs, nearly all in halides, and a like calculation of neutral oxygen vacancies was 0.8 eV off. All those tests but the oxygen vacancies' had VASP's energies for the supercells, and not our DFT code's. The cells weren't relaxed again in our DFT code, which would usually change the energies only slightly. A capture's relaxation and emission peak are more sensitive to that."}, "notes": ["Charges from +3 to −1 were calculated, in a supercell of 60 atoms whose images lie 9.9 Å apart. There, at one mean-value k-point, away from Γ, VASP relaxed 20 defect structures with PBEsol, and then, with r²SCAN, the best at each charge that the defect held. A relaxation stops, often at its first step in the second functional, once it is predicted to gain under 4 meV more in the first or 8 meV in the second, and that gain is counted. One that runs out of steps may have up to 50 meV left. The size correction (after Kumagai and Oba) uses a static permittivity of 18 to 32 by axis.", "The remaining notes are on the crystal's structure and ground state.", "In a wide-gap oxide of Ti, V, Nb, Ta, Mo or W, the gap in r²SCAN is typically 0 to 15% below the measured edge of absorption, by our tests."], "caution": "Some of these results are doubtful; see the notes after them.", "structure": {"cell": {"a": 9.923, "b": 5.746, "c": 5.785, "beta": 125.39}, "sites": [["Sr", "4i", 0.2495, 0, 0.7412], ["In", "2a", 0, 0, 0], ["Ta", "2d", 0, 0.5, 0.5], ["O", "4i", 0.261, 0, 0.1848], ["O", "8j", 0.0415, 0.2585, 0.3029]], "relaxed_in": "r²SCAN", "starting_structure": "a calculated one from the Materials Project"}, "values": {"host_band_gap_eV": 5.72, "stable_charges": null, "transition_levels": [{"charges": "+2/0", "above_valence_band_eV": null, "below_conduction_band_eV": null}, {"charges": "0/-1", "above_valence_band_eV": null, "below_conduction_band_eV": null}], "formation_energy_with_fermi_level_at_valence_band_top_eV": {"+2": null, "+1": null, "0": 1.33, "-1": 2.31}, "formation_energy_with_fermi_level_in_mid_gap_eV": -0.55, "growth_for_these_energies": {"favours_the_defect": "most", "chemical_potentials_from_elements_at_0_K_eV": {"Mg": -4.9, "In": -3.22}, "in_equilibrium_with": ["O₂ gas at 1000 K and 1 bar", "solid SrIn₂O₄ from the Materials Project", "solid SrO from the Materials Project", "solid Sr₃MgTa₂O₉ from our own calculations"]}, "unpaired_electrons": {"+2": null, "0": 1, "-1": 0}, "capture_of_a_carrier": {"charge_before": 0, "captures": "electron", "zero_phonon_line_eV": 4.75, "relaxation_energy_eV": 1.27, "mean_phonon_energy_meV": 49, "huang_rhys_factor": 26.0, "classical_barrier_to_nonradiative_capture_eV": 2.38, "emission_peak_if_radiative_eV": 3.48, "emission_width_at_300_K_eV": 0.68}}, "ground_state": {"method": "r²SCAN", "program": "our DFT code", "energy_above_hull_meV_per_atom": 0, "magnetic_order": "none"}, "notes_on_the_results": {"notes": ["Aligned by the mean electrostatic potential, HSE06's valence-band top lies 0.75 eV below r²SCAN's, and its conduction-band bottom 0.30 eV above r²SCAN's, whose gap is 4.67 eV with the supercell's settings. These values leave out spin–orbit coupling, which narrows the ground state's gap by 0.02 eV. Unless it is said below, a deep level stays put while those edges move, so its depth changes by that edge's shift.", "The formation energies and levels are from single points in our DFT code with r²SCAN, at the same k-point, on the structures that VASP relaxed: the perfect cell's and the defect's at charges of +3, +2, +1, 0 and −1, and also as the trapped hole distorts it. The elements' energies are our DFT code's too, as the chemical potentials are. The structures, the spins, the orbitals that decide which states count and the relaxation that follows a capture are VASP's. So are r²SCAN's own gap and band edges above, and the energy by which the perfect crystal traps a carrier, which therefore compares only roughly with the energies here.", "At the level (0/−1) the hole is localised on a single O (one with 1 Mg, 4 Sr and 1 Ta neighbours). Its energy is taken from the orbital that it empties, in the distorted cell with that orbital filled, since r²SCAN would spread it out, and moves with the valence-band top from r²SCAN to HSE06.", "At a charge of −1, it has 6 O at 2.12 Å, where In had 6 O at 2.15 Å. At a charge of +2, with one unpaired electron and 74% of the atoms' spin on three O, it has 6 O at 1.96 to 2.20 Å, where In had 6 O at 2.15 Å, and lies 0.3 Å off the site, and one O atom has moved 1.4 Å off its site, and two O have formed a bond of 1.43 Å. At a charge of 0 the defect has the localised hole. 71% of its orbital is on one O, with 10% on another O nearby. The first O's bond to Ta, of 1.97 Å, lengthens by 0.20 Å, its bond to Mg, of 2.13 Å, hardly changes, and its 4 bonds to Sr, of 2.51 to 3.16 Å, change by between −0.05 and +0.10 Å.", "At a charge of 0 the defect can capture an electron from the conduction-band bottom, which frees 4.75 eV. The atoms then move, by 3.2 amu^½ Å in mass-weighted distance, and give 1.27 eV to phonons, so the emission peaks at 3.48 eV. Of that relaxation, 0.43 eV is the correction for the cell's size, mostly for the ions' polarisation beyond it. The motion and its forces are only those within the cell. By the forces that set off that motion, the phonons' mean energy is 49 meV, and so the Huang–Rhys factor is 26. That makes the band 0.59 eV wide at half its height in the cold, and 0.68 eV at 300 K. The two states' parabolas cross 2.4 eV up, which is the classical barrier to capture without light. Any error in HSE06's gap passes into these energies. Stiff modes rule the phonons' mean energy, so the Huang–Rhys factor is a lower bound. The electron is taken from its band's edge, though by this method it first traps itself in this crystal, by 0.34 eV, which would lower the zero-phonon line by as much. In our tests in GaN, this method's emission peaks were 0.15 to 0.9 eV too low.", "Where this defect's charge is +2 or +1, an atom has left its site, or a carrier lies some way off, so the defect has no clear centre. The size correction's point charge is then put at whichever of several places, among the defect's parts, makes the correction largest. One point charge describes so extended a defect only roughly, so those energies and their levels are less sure.", "By this method a hole also traps itself in the perfect crystal, by 0.60 eV, so no more than the rest of its depth binds it to the defect.", "O₂ is taken as no richer than at 1000 K and 1 bar, and all else is at 0 K. With the Fermi level near enough to the valence-band top, or less than 3.41 eV below the conduction-band bottom, its energy is below zero, so it would form until it had pushed the Fermi level back.", "By this method, the last hole at a charge of +2 is bound hardly more deeply, if at all, than one that traps itself in the perfect crystal, which gains 0.60 eV with its self-interaction avoided. So it may belong or pass to the host, and that charge may not be stable. Only the nearest neighbours are listed, so longer bonds may be left out. In such a compound of Ta, HSE06's gap may be too wide as well as too narrow, and the levels' depths err with it. The edges' error also passes into the formation energies of charged states, and of those with a shallow or localised carrier.", "Another form of this crystal is 4 meV per atom lower, so this one may be unstable to a distortion that this supercell can't hold.", "With two or more holes, this defect may have a lower structure than the search found, since two O atoms can then bond, and not every pair was tried. So the values that this is likeliest to change aren't given, and the others are for the structures that were found.", "At one or more charges, the potentials at the distant atoms, on which the correction for the supercell's size is aligned, disagree among themselves. So that correction is unusually uncertain there, and the values that it's likeliest to spoil aren't given."]}, "run_times": {"this_property": ["Our DFT code, r²SCAN single point, 8 runs: from 10 s (10 atoms, 4×4×4 k-mesh) to 31 s (60 atoms, 1 k-point, spin-polarised) on 4 vCPUs, summing to 2.5 min.", "Our DFT code, HSE06 single point with band energies (10 atoms, 48 k-points, bands at 4 k-points): 37 s on 16 vCPUs (AMD EPYC).", "Our DFT code, r²SCAN single point with band energies, 2 runs (10 atoms, 5×5×5 k-mesh): 10 s (bands at 16 k-points) and 11 s (bands at 4 k-points) on 4 vCPUs.", "Our DFT code, r²SCAN DFPT Γ-point phonons, permittivity and Born charges with their ground state (10 atoms, 4×4×4 k-mesh, further k-points of its own for the field's response): 16 s on 16 vCPUs (AMD EPYC).", "pydefect, finite-size charge corrections, 29 runs: 2 to 5 s each on 4 vCPUs, summing to 79 s.", "Its runs, timed or not, include those on the perfect crystal, and any on an element, but not those behind its hull of competing phases."]}}